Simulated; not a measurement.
{"formula": "Ni6Rh2Zn", "space_group": "C2/m", "property": "plasma frequency and Fermi velocity", "method": {"name": "r²SCAN", "program": "The DFT code and BoltzTraP2 26.3.1", "known_error": "In our tests on 28 metals, its plasma frequencies missed the measured ones by 13% in the median and were mostly too high, most of all in the magnets Fe and FeSn, at 1.7 and 2.6 times the measured."}, "notes": ["BoltzTraP2 interpolated the bands from 3958 irreducible k-points. The sums over the Fermi surface are at 300 K, without spin–orbit coupling. The plasma frequency is Drude's, unscreened. All electrons are taken to have one mean free path λ, which isn't calculated. Correlations that make electrons heavier are left out.", "These are the figures of the magnetic order that is given, and can change much with that order.", "The remaining notes are on the crystal's structure and ground state.", "r²SCAN can give a metal moments that are too large, or that the real one lacks, and can choose the wrong order."], "caution": "The crystal's structure or ground state is in some doubt; see the notes after the results.", "structure": {"cell": {"a": 8.056, "b": 3.583, "c": 7.657, "beta": 108.72}, "sites": [["Ni", "4i", 0.0024, 0, 0.3397], ["Ni", "4i", 0.3353, 0, 0.1127], ["Ni", "4i", 0.3372, 0, 0.4451], ["Rh", "4i", 0.3276, 0, 0.7711], ["Zn", "2a", 0, 0, 0]], "relaxed_in": "r²SCAN", "starting_structure": "a calculated one from the Alexandria database"}, "values": {"plasma_frequency_eV": 4.36, "rms_fermi_velocity_1e5_m_per_s": 3.16, "resistivity_times_mean_free_path_1e-16_ohm_m2": 11.5, "lowest_plasma_frequency_eV": 3.95, "highest_plasma_frequency_eV": 4.68, "resistivity_times_mean_free_path_along_best_axis_1e-16_ohm_m2": 10.6, "resistivity_times_mean_free_path_along_worst_axis_1e-16_ohm_m2": 12.6, "spin_polarisation_of_current_percent": 66}, "ground_state": {"method": "r²SCAN", "program": "dft", "energy_above_hull_meV_per_atom": 41, "magnetic_order": "ferromagnetic"}, "notes_on_the_results": {"notes": ["The plasma frequency is 4.68 eV at 4° from the normal to the ab plane, 4.43 at 4° from a and 3.95 along b, with a root mean square of 4.36.", "The resistivity times λ is 10.6 × 10⁻¹⁶ Ω m² at 19° from the normal to the ab plane, 11.3 at 19° from a and 12.6 along b, with a harmonic mean of 11.5.", "The mean plasma frequency is 3.97 eV for the majority spin and 1.81 eV for the minority spin, which add in squares. In these sums the two spins have 0.17 and 0.67 states per eV and atom, with root-mean-square velocities of 6.35 and 1.47 × 10⁵ m/s. With one relaxation time, the current's spin polarisation is 66%, in favour of the majority spin.", "The remaining notes are on the crystal's structure and ground state.", "The ground state leaves out spin–orbit coupling, which is strong on Rh, and can change or remove the moments, and with them the order and any gap."]}, "run_times": {"this_property": ["r²SCAN single point with band energies, 19 runs (9 atoms, 864 k-points, spin-polarised): from 25 s (bands at 440 k-points) to 40 s (bands at 320 k-points) on 16 vCPUs (AMD EPYC), summing to 10 min.", "BoltzTraP2, band interpolation and Boltzmann transport, 3 runs (9 atoms): from 33 s (18 bands, 516 irreducible k-points) to 46 s (18 bands, 1,412 irreducible k-points) on 4 vCPUs (AMD EPYC), summing to 1.9 min.", "BoltzTraP2, band interpolation and Boltzmann transport (9 atoms, 18 bands, 3,958 irreducible k-points): 67 s on 32 vCPUs (AMD EPYC).", "Together these used 3.4 vCPU-hours."]}}